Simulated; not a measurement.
{"formula": "CsTaN2", "space_group": "I-42d", "property": "relaxed structure and formation energy", "method": {"name": "r²SCAN", "program": "dft", "known_error": "On compounds other than oxides and halides in our tests, it missed measured formation enthalpies by 0.06 eV per atom and volumes by 1.6% on average. Its competing phases and elements may have used any of our builds. Put on one zero, their energies agreed within 0.13 meV per atom in nine of ten, but about one magnetic run in fifty ended in another state."}, "notes": ["A learned potential took the relaxation's first steps, and DFT finished it. No distortion of lower symmetry was looked for, except any that an order of spins or orbitals brings, so the crystal may be unstable against one.", "The values with spin–orbit coupling rest on a further run, with no atom moved. All the others leave it out.", "The hull is built from a list of measured and predicted phases of these elements, in the same method. Most of those were relaxed by a learned potential and then loosely by DFT, which in a few left the potential's cell as it was.", "In our tests the cohesive energies of 22 transition metals missed by 0.4 eV per atom on average, and a compound carries its elements' errors in proportion.", "The formation energy is relative to bcc Cs, bcc Ta and N₂ molecules.", "The relaxed crystal is itself among the listed phases, one from the Materials Project.", "The gap in r²SCAN is typically 20 to 30% too narrow, by our tests."], "structure": {"cell": {"a": 6.212, "c": 8.834}, "sites": [["Cs", "4a", 0, 0, 0], ["Ta", "4b", 0, 0, 0.5], ["N", "8d", 0.4514, 0.25, 0.125]], "relaxed_in": "r²SCAN", "before_relaxation": {"source": "a calculated one from the Materials Project", "space_group": "I-42d", "cell": {"a": 6.215, "c": 8.85}, "sites": [["Cs", "4a", 0, 0, 0], ["Ta", "4b", 0, 0, 0.5], ["N", "8d", 0.4486, 0.25, 0.125]]}}, "values": {"formation_energy_eV_per_atom": -1.128, "energy_above_hull_meV_per_atom": 0, "cohesive_energy_eV_per_atom": 5.68, "band_gap_eV": 2.58, "gap_is_direct": false, "least_direct_gap_eV": 2.64, "density_g_per_cm3": 6.66, "volume_Å3_per_atom": 21.31, "magnetic_order": "none", "formation_energy_with_spin_orbit_eV_per_atom": -1.125, "band_gap_with_spin_orbit_eV": 2.52, "least_direct_gap_with_spin_orbit_eV": 2.57, "dimensions_of_bonding": 3, "is_polar": false, "nearest_neighbours_Å": {"Ta–N": 1.93, "Cs–N": 3.39}, "neighbours": {"Cs": "12 N (4 at 3.39, 4 at 3.67 and 4 at 3.90 Å), 4 Cs at 3.81 Å and 4 Ta at 3.81 Å", "Ta": "4 N at 1.93 Å [TaN₄ tetrahedron]", "N": "2 Ta at 1.93 Å (162° apart) and 6 Cs (2 at 3.39, 2 at 3.67 and 2 at 3.90 Å)"}, "shortest_distances_of_other_pairs_Å": {"Ta–Ta": 3.81}, "lowest_mixture_of_other_formulas": [{"formula": "Ta3N5", "space_group": "Cmcm", "share_of_atoms": 0.667, "formation_energy_eV_per_atom": -1.274, "structure_is_from": "the Materials Project"}, {"formula": "Cs", "share_of_atoms": 0.208}, {"formula": "CsN2", "space_group": "Immm", "share_of_atoms": 0.125, "formation_energy_eV_per_atom": -0.231, "structure_is_from": "our own calculations"}], "energy_above_that_mixture_meV_per_atom": -250}, "measured": ["Measured on CsTaN2 (Fd-3m): band gap 2.2 eV (powder, diffuse reflectance)."], "notes_on_the_results": {"notes": ["Through its 4 N, Ta shares corners with 4 Ta (Ta–N–Ta 162°). That count leaves out Cs.", "Another structure of this formula, one built by analogy with a form of CsNbN₂, in space group Fd-3m, lies 5 meV per atom above the crystal, which counts as a tie, and its volume is about 3% larger.", "No moments survive from a start with parallel spins.", "The band gap is indirect, from Γ to a point near k = (0, 0, 0.21). At their nearest, the two edges' k-points lie 0.15 Å⁻¹ apart. The least direct gap lies at a point near k = (0, 0, 0.13). Here k is in the reciprocal axes of the conventional cell."]}, "run_times": {"relaxation_and_ground_state": ["r²SCAN single point, 3 runs (8 atoms): from 6 s (75 k-points) to 10 s (6×6×6 k-mesh) on 4 vCPUs (Intel Xeon 6975P-C), summing to 23 s.", "r²SCAN relaxation (8 atoms, 75 k-points, 5 steps): 10 s on 4 vCPUs (Intel Xeon).", "r²SCAN single point with band energies, 5 runs (8 atoms, 75 k-points): from 4 s (bands at 6 k-points) to 11 s (bands at 9 k-points) on 4 vCPUs, summing to 39 s.", "r²SCAN+SOC single point with band energies (8 atoms, 75 k-points, bands at 11 k-points): 21 s on 4 vCPUs (Intel Xeon 6975P-C).", "Together these used 6.2 vCPU-minutes."]}}